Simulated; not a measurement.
{"formula": "Sr3Pd2P3", "space_group": "Cmcm", "property": "optical response and colour of a metal", "method": {"name": "r²SCAN", "program": "dft", "known_error": "In our tests on 21 metals, its reflectance near 633 nm missed the measured one by 4 percentage points in the median, but by 19 to 28 in copper, TiN and AuAl₂, and in an earlier test by 38 in VN."}, "notes": ["The spectrum is that of independent particles, without local fields or spin–orbit coupling. The free electrons' damping isn't calculated, but taken as 0.1 eV. The transitions between bands are smeared by 0.1 eV, and their lifetimes, which would smooth peaks and dips, are left out.", "A reflectance is a flat surface's at normal incidence, and the colour is that of its mirror reflection in daylight. They and ε are means over polarisations. The film is free-standing and has that mean ε, and the sunlight is AM1.5G. The sphere is far smaller than the wavelength, and a value for a range is a mean over photon energy.", "The lowest plasmon is taken as the first energy at which ε₁ rises through zero with an ε₂ under 2, or under 5 if that zero is sharp. The strongest peak of energy loss can lie far higher. Over 8 eV ε₁ often grazes zero, so the plasmon can be many eV wide, and another zero could have counted. Its energy hasn't been tested against measurement."], "structure": {"cell": {"a": 4.235, "b": 11.069, "c": 15.521}, "sites": [["Sr", "4c", 0, 0.057, 0.25], ["Sr", "8f", 0, 0.3486, 0.0945], ["Pd", "8f", 0, 0.3642, 0.6169], ["P", "4c", 0, 0.7647, 0.25], ["P", "8f", 0, 0.0692, 0.0528]], "relaxed_in": "r²SCAN", "starting_structure": "a calculated one from the Alexandria database"}, "values": {"unscreened_plasma_energy_of_free_electrons_eV": 2.45, "least_unscreened_plasma_energy_over_polarisations_eV": 1.07, "polarisation_of_plasmon_and_onset": "along a", "lowest_plasmon_eV": 14.19, "interband_onset_eV": null, "reflectance_percent": {"450 nm": 35, "550 nm": 34, "633 nm": 34, "650 nm": 34}, "permittivity_at_633_nm": {"ε1": 7.4, "ε2": 8.5}, "interband_ε2": {"0.5 eV": 11, "0.75 eV": 3.5, "1 eV": 3.3, "1.25 eV": 5.2, "1.5 eV": 7.9, "2 eV": 8.4, "3 eV": 9.9, "5 eV": 6.2}, "colour_CIELAB": {"L*": 65, "a*": 1, "b*": -1, "C*": 1}, "sunlight_absorbed_by_an_opaque_piece_percent": 64, "daylight_through_a_10_nm_film_percent": 43, "width_of_hyperbolic_range_eV": 0.67, "absorption_of_a_small_sphere_in_water_um2_per_um3": {"400 to 700 nm": 13, "700 to 1350 nm": 6.9}, "mean_interband_ε2_from_800_to_2500_nm": 5.2}, "ground_state": {"method": "r²SCAN", "program": "dft", "energy_above_hull_meV_per_atom": 34, "magnetic_order": "none"}, "notes_on_the_results": {"notes": ["The free electrons' plasma energy is 2.45 eV (3.6 along a, 1.1 along b and 1.9 along c). The plasmon is given for light polarised along a, where the crystal conducts best. That polarisation's ε₁ first rises through zero at 1.17 eV, but with an ε₂ of 3.3 that is too damped to count as a plasmon. With such a loss a zero counts only if its width is under a fifth of its energy, and this one's width is 0.26 eV, which depends on the assumed damping. The lowest zero that is sharp, or has little loss, is the plasmon at 14.19 eV.", "Up to 8 eV, the mean ε₂ of the transitions between bands has a local peak of 10 at 2.9 eV. For light polarised along a, the ε₂ of the transitions between bands is already over 1 at 0.3 eV, the lowest energy that is looked at, so no onset is given. A clear window, in which it stays under 1 just above the plasmon, is looked for only where the plasmon lies under 5 eV.", "At 633 nm, depending on the polarisation, it reflects 34% along a, 32% along b and 36% along c, a contrast of 4 points.", "Between 0.5 and 5 eV, a small sphere of it in water absorbs with its most prominent peak at 1.06 eV, where its cross-section for each volume is 12 μm² per μm³ and ε is −3.2 + 3.8i for the polarisation that absorbs most. By 5 eV that cross-section has risen further, to 52. The sphere's plasmon needs ε₁ near −3.5 and a small ε₂.", "From 0.36 eV to 1.03 eV the crystal is hyperbolic: ε₁ is negative for one polarisation and positive for another, and in both larger in size than ε₂. The loss matters least at 0.68 eV, where ε is −24 + 9.6i along a, 12 + 1.5i along b and −1.9 + 6.7i along c. Its lower end is set by the positive ε₁, and just beyond it ε is 4.4 + 4.6i along b. Its upper end is set by the negative ε₁, and just beyond it ε is −3.8 + 3.9i along a."]}, "run_times": {"this_property": ["r²SCAN single point with independent-particle optics (16 atoms, 160 k-points, 40-point k-mesh for the optics, 234 bands, k·p interpolation between the k-points): 4.7 min on 4 vCPUs (Intel Xeon 6975P-C)."]}}